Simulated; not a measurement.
{"formula": "Ce2CdZnAs2O2", "space_group": "P-4m2", "property": "effective masses", "method": {"name": "r²SCAN without spin–orbit coupling or phonons, as the bare bands' conductivity masses, averaged over each edge's carriers at 300 K", "program": "The DFT code and BoltzTraP2 26.3.1", "known_error": "We have no test on magnets or on bands as narrow as its holes', whose masses depend strongly on the functional, and whose real carriers often hop as small polarons."}, "notes": ["A carrier's mass is the harmonic mean over directions.", "The distance to the next band is the least at one k-point, among the states within 0.1 eV of the edge.", "A density-of-states mass is that of one band with both spins which would hold as many carriers.", "The moments are held in their order, which a real crystal may have lost at 300 K. Another order, even of nearly the same energy, can halve or double a heavy mass.", "The calculated cell is nearly 4 copies of a smaller one. That folds the bands, so the next band can be the same one, brought from another wavevector.", "The remaining notes are on the crystal's structure and ground state.", "r²SCAN leaves the 4f electron of trivalent Ce at the Fermi level, which can make an insulator a metal. A partly filled 4f shell has several states in r²SCAN, and a calculation can end in one that is up to 0.1 eV per atom above the lowest.", "Beside the open 4f shell of trivalent Ce, Eu or Yb, the gap in r²SCAN usually opens at the 4f levels, and was 4 to 8 times too narrow in our tests on five oxides.", "r²SCAN can choose the wrong magnetic order, or give one to a crystal that really has none."], "caution": "Some of these results are doubtful; see the notes after them.", "structure": {"cell": {"a": 4.125, "c": 9.153}, "sites": [["Ce", "2g", 0, 0.5, 0.3722], ["Cd", "1a", 0, 0, 0], ["Zn", "1b", 0.5, 0.5, 0], ["As", "2g", 0, 0.5, 0.8157], ["O", "1c", 0.5, 0.5, 0.5], ["O", "1d", 0, 0, 0.5]], "relaxed_in": "r²SCAN", "starting_structure": "a calculated one from the Open Quantum Materials Database"}, "values": {"electron_mass_mₑ": 0.55, "electron_masses_by_direction_mₑ": {"in the ab plane": 0.4, "along c": 2.0}, "electron_density_of_states_mass_mₑ": 0.4, "effective_density_of_conduction_states_at_300_K_per_cm3": 6.3e+18, "distance_to_the_next_conduction_band_of_its_spin_eV": 0.19, "distance_to_the_conduction_bottom_of_the_other_spin_eV": 0.26, "hole_mass_mₑ": 20, "hole_masses_by_direction_mₑ": {"in the ab plane": 25, "along c": 14}, "hole_density_of_states_mass_mₑ": 12, "effective_density_of_valence_states_at_300_K_per_cm3": 9.8e+20, "distance_to_the_next_valence_band_of_its_spin_eV": 0.0, "distance_to_the_valence_top_of_the_other_spin_eV": 0.75}, "ground_state": {"method": "r²SCAN", "program": "dft", "energy_above_hull_meV_per_atom": 18, "magnetic_order": "ferromagnetic", "kind_of_order_is_decided_in_this_method": false}, "notes_on_the_results": {"notes": ["Two bands of one spin meet at the valence top, to within 5 meV.", "The gap of these bands, 0.26 eV, is well under HSE06's, 1.63, so their edges may be other states than the real ones, or have other shapes.", "The conduction band may be cerium's 4f, which r²SCAN misplaces.", "The interpolation failed our checks on a uniform k-mesh of 125 points, so these masses are from one of 250, with any finer points near the band edges.", "The remaining notes are on the crystal's structure and ground state.", "The magnetic order is undecided, since the lowest states are too close to rank with confidence.", "The gap depends on the order: in r²SCAN and on the same k-points, another state, with opposed spins and no net moment, has a gap that is 0.14 eV wider."]}, "run_times": {"this_property": ["r²SCAN single point with band energies, 11 runs (32 atoms, 64 k-points, spin-polarised): from 34 min (bands at 18 k-points) to 72 min (bands at 320 k-points) on 16 vCPUs (Intel Xeon), summing to 9.7 h.", "BoltzTraP2, band interpolation and Boltzmann transport, 2 runs (32 atoms, 15 bands): 6 s (165 irreducible k-points) and 33 s (618 irreducible k-points) on 4 vCPUs (AMD EPYC).", "Together these used 156 vCPU-hours."]}}